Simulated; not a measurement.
{"formula": "La2Ru3Si5", "space_group": "P4/mnc", "property": "relaxed structure and formation energy", "method": {"name": "r²SCAN", "program": "dft", "known_error": "On alloys and other crystals with few anions or none in our tests, it missed measured formation enthalpies by 0.05 eV per atom and volumes by 1.5% on average. Its competing phases and elements may have used any of our builds. Put on one zero, their energies agreed within 0.13 meV per atom in nine of ten, but about one magnetic run in fifty ended in another state."}, "notes": ["A learned potential took the relaxation's first steps, and DFT finished it. No distortion of lower symmetry was looked for, except any that an order of spins or orbitals brings, so the crystal may be unstable against one.", "The hull is built from a list of measured and predicted phases of these elements, in the same method. Most of those were relaxed by a learned potential and then loosely by DFT, which in a few left the potential's cell as it was.", "In our tests the cohesive energies of 22 transition metals missed by 0.4 eV per atom on average, and a compound carries its elements' errors in proportion.", "The states at the Fermi level are averaged over about 0.1 eV.", "A label such as Ru1 counts that element's sites, in the structure's order.", "The formation energy is relative to double hcp La, hcp Ru and diamond Si."], "caution": "Some of these results are doubtful; see the notes after them.", "structure": {"cell": {"a": 10.855, "c": 5.888}, "sites": [["La", "8h", 0.0717, 0.2324, 0], ["Ru", "4d", 0, 0.5, 0.25], ["Ru", "8h", 0.3515, 0.625, 0], ["Si", "4e", 0, 0, 0.2905], ["Si", "8g", 0.1711, 0.6711, 0.25], ["Si", "8h", 0.1776, 0.4811, 0]], "relaxed_in": "r²SCAN", "before_relaxation": {"source": "a guess, made by putting other elements into another crystal's structure, and relaxing or resizing it with learned potentials", "space_group": "P4/mnc", "cell": {"a": 10.812, "c": 5.94}, "sites": [["La", "8h", 0.0724, 0.2308, 0], ["Ru", "4d", 0, 0.5, 0.25], ["Ru", "8h", 0.3512, 0.6271, 0], ["Si", "4e", 0, 0, 0.2929], ["Si", "8g", 0.1724, 0.6724, 0.25], ["Si", "8h", 0.1765, 0.4817, 0]]}}, "values": {"formation_energy_eV_per_atom": -0.853, "energy_above_hull_meV_per_atom": 0, "cohesive_energy_eV_per_atom": 5.86, "band_gap_eV": 0.0, "states_at_fermi_level_per_eV_per_atom": 0.4, "unenhanced_sommerfeld_coefficient_mJ_per_K2_per_mol_of_atoms": 0.94, "density_g_per_cm3": 6.91, "volume_Å3_per_atom": 17.34, "magnetic_order": "none", "dimensions_of_bonding": 3, "is_polar": false, "nearest_neighbours_Å": {"Ru–Si": 2.43, "La–Si": 2.93}, "neighbours": {"La": "9 Si at 2.93 to 3.22 Å, 7 Ru at 3.27 to 3.75 Å and 2 La at 3.73 Å", "Ru1": "6 Si (4 at 2.43 and 2 at 2.63 Å), 2 Ru at 2.94 Å and 4 La at 3.35 Å", "Ru2": "6 Si at 2.44 to 2.56 Å, 2 Ru at 2.98 Å and 3 La (2 at 3.27 and 1 at 3.54 Å)", "Si1": "4 Ru at 2.44 Å, 1 Si at 2.47 Å and 4 La at 3.15 Å", "Si2": "3 Ru (2 at 2.50 and 1 at 2.63 Å), 4 Si (2 at 2.54 and 2 at 2.94 Å) and 4 La (2 at 3.20 and 2 at 3.22 Å)", "Si3": "4 Ru (2 at 2.43, 1 at 2.45 and 1 at 2.56 Å), 2 Si at 2.54 Å and 3 La (1 at 2.93 and 2 at 3.15 Å)"}, "lowest_mixture_of_other_formulas": [{"formula": "LaRuSi2", "space_group": "P2_1/m", "share_of_atoms": 0.6, "formation_energy_eV_per_atom": -0.882, "structure_is_from": "the Materials Project"}, {"formula": "LaRu2Si2", "space_group": "I4/mmm", "share_of_atoms": 0.25, "formation_energy_eV_per_atom": -0.944, "structure_is_from": "the Materials Project"}, {"formula": "RuSi2", "space_group": "Cmce", "share_of_atoms": 0.15, "formation_energy_eV_per_atom": -0.566, "structure_is_from": "the Materials Project"}], "energy_above_that_mixture_meV_per_atom": -3}, "notes_on_the_results": {"notes": ["Learned potentials relaxed some other structures of this formula and put them higher, and DFT didn't calculate them, so one may still be lower. The nearest is in space group Ibam, and is estimated to lie about 30 meV per atom higher.", "The relaxed crystal is itself among the listed phases, one built by analogy with a form of Sm₂Ru₃Si₅.", "No lower state came from starting with parallel or opposed spins."]}, "run_times": {"relaxation_and_ground_state": ["The learned potential PET-MAD, first guess at the structure, which DFT may not use (40 atoms): 13 s on 4 vCPUs (Intel Xeon).", "r²SCAN single point (40 atoms, 16 k-points, spin-polarised): 61 s on 4 vCPUs (Intel Xeon).", "r²SCAN single point, 11 runs: from 12 s (40 atoms, 54 k-points, light settings) to 2.8 min (80 atoms, 36 k-points, spin-polarised, light settings) on 16 vCPUs (Intel Xeon), summing to 8.6 min.", "r²SCAN relaxation (40 atoms, 72 k-points, 5 steps): 27 s on 16 vCPUs (Intel Xeon).", "r²SCAN single point with band energies (40 atoms, 72 k-points, bands at 60 k-points): 58 s on 16 vCPUs (Intel Xeon).", "Together these used 2.8 vCPU-hours."]}}